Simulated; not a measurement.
{"formula": "Ba2La2Cu2Ti2O11", "space_group": "P4/mmm", "property": "a calculation that gave no result", "of": {"calculation": "magnetocrystalline anisotropy", "settings": {"functional": "r2SCAN", "self-consistent": false}}, "method": {"name": "magnetocrystalline anisotropy, for the crystal as relaxed in r²SCAN+U (U = 3 eV on Cu and 1.4 eV on Ti)", "program": "dft"}, "notes": ["The remaining notes are on the crystal's structure and ground state.", "In our tests on ten oxides and oxychlorides of divalent Cu, the gap in r²SCAN with a U missed measured ones by 0.4 eV on average, and was from 1.0 too narrow to 0.4 too wide.", "r²SCAN+U can choose the wrong magnetic order, or give one to a crystal that really has none."], "structure": {"cell": {"a": 3.934, "c": 15.902}, "sites": [["Ba", "2g", 0, 0, 0.2662], ["La", "1a", 0, 0, 0], ["La", "1b", 0, 0, 0.5], ["Cu", "2h", 0.5, 0.5, 0.3883], ["Ti", "2h", 0.5, 0.5, 0.1272], ["O", "1c", 0.5, 0.5, 0], ["O", "2h", 0.5, 0.5, 0.2429], ["O", "4i", 0, 0.5, 0.115], ["O", "4i", 0, 0.5, 0.4008]], "relaxed_in": "r²SCAN+U (U = 3 eV on Cu and 1.4 eV on Ti)", "starting_structure": "a calculated one from the Materials Project"}, "ground_state": {"method": "r²SCAN+U", "program": "dft", "energy_above_hull_meV_per_atom": 0, "magnetic_order": "antiferromagnetic"}, "notes_on_the_results": {"notes": ["The anisotropy is not settled, since the spins' response to spin–orbit coupling could not be solved in second variation. Self-consistent runs, which don't need that response, weren't made."]}, "run_times": {"this_calculation": ["r²SCAN single point with force-theorem magnetic anisotropy, stopped by an error (38 atoms, 25 k-points, spin-polarised): 48 s on 16 vCPUs (AMD EPYC).", "r²SCAN single point (38 atoms, 25 k-points, spin-polarised): 83 s on 4 vCPUs (AMD EPYC).", "r²SCAN single point (38 atoms, 49 k-points, spin-polarised): 50 s on 16 vCPUs (AMD EPYC).", "pymatgen, Ewald sums of magnetic dipoles: 1 s on 4 vCPUs (AMD EPYC).", "Together these used 32 vCPU-minutes."]}}